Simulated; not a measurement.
{"formula": "NaVSi2O6", "space_group": "C2/c", "property": "magnetic ordering temperature, exchange couplings and magnons", "method": {"name": "r²SCAN+U (U = 1 eV on V) fit to collinear orders' energies, with a classical Monte Carlo", "program": "The DFT code and UppASD 6.0.2", "known_error": "On oxides and fluorides with a U it was mostly too low, and came within a quarter of the measured ordering temperature for 7 of 9 in our first test but only 1 of 11 in a second, where it gave 0.1 to 2 times the measured one, and it was far too high for a ferromagnetic iodide."}, "notes": ["The couplings are from the energies of collinear orders, with the relaxed crystal held. 15 runs were made, in cells of up to 40 atoms. The k-meshes have 24 to 45 points.", "The magnons are from linear spin-wave theory without anisotropy.", "The Curie–Weiss temperature is much rougher than an ordering temperature, and can have the wrong sign where couplings compete.", "A coupling's neighbours are the number of such pairs that an atom of its first site has, on average.", "With the same couplings, quantum spins S would have mean-field and Curie–Weiss temperatures (S + 1)/S times as large as these classical ones.", "With a U the couplings and magnons may still be too strong. Classical spins order too low, which can hide that in the temperature.", "The remaining notes are on the crystal's structure and ground state.", "In our tests on oxides, the gap in r²SCAN with a U missed measured ones by 0.5 eV on average, and was about as often too wide as too narrow.", "r²SCAN+U can choose the wrong magnetic order, or give one to a crystal that really has none."], "values": {"neel_temperature_K": 12, "mean_field_temperature_K": 40, "curie_weiss_temperature_K": -34, "model_keeps_the_order": true, "magnon_bandwidth_meV": 11, "fastest_magnon_speed_km_per_s": 3.9, "slowest_magnon_speed_km_per_s": 1.5, "mean_spins_with_what_they_induce_μB": {"V": 2.0}, "chief_couplings": [{"pair": "V–V", "distance_Å": 3.11, "neighbours": 2, "spins": "opposed", "J_meV": -4.9}, {"pair": "V–V", "distance_Å": 5.3, "neighbours": 2, "spins": "parallel", "J_meV": -0.03}, {"pair": "V–V", "distance_Å": 5.52, "neighbours": 2, "spins": "opposed", "J_meV": 0.07}, {"pair": "V–V", "distance_Å": 6.51, "neighbours": 4, "spins": "parallel", "J_meV": 0.19}, {"pair": "V–V", "distance_Å": 6.72, "neighbours": 2, "spins": "opposed", "J_meV": 0.04}]}, "structure": {"cell": {"a": 9.657, "b": 8.72, "c": 5.303, "beta": 106.69}, "sites": [["Na", "4e", 0, 0.199, 0.25], ["V", "4e", 0, 0.5935, 0.25], ["Si", "8f", 0.2078, 0.091, 0.7581], ["O", "8f", 0.1165, 0.4189, 0.1479], ["O", "8f", 0.1372, 0.2573, 0.6904], ["O", "8f", 0.1475, 0.01, 0.9852]], "relaxed_in": "r²SCAN+U (U = 1 eV on V)", "starting_structure": "a measured one from the Crystallography Open Database"}, "measured": ["The measured magnetic order is antiferromagnetic, by Raman scattering, on a powder, at low temperature (Konstantinović et al., arXiv:cond-mat/0210191, 2002).", "The measured Néel temperature is 19 K (quoted by Konstantinović et al., arXiv:cond-mat/0210191, 2002).", "A real order can be non-collinear, or repeat over a longer distance than any of the few arrangements that are calculated."], "ground_state": {"method": "r²SCAN+U", "program": "dft", "energy_above_hull_meV_per_atom": 0, "magnetic_order": "antiferromagnetic"}, "notes_on_the_results": {"notes": ["They are fitted to E = −Σ J e·e over pairs of unit vectors, so a positive J favours parallel spins. There are 6 couplings, out to 7.5 Å, which take in those of longer bonds. Of the couplings, 1 is too small to tell from none, and taken as none. The fit misses the energies by 0.01 meV per spin, where those energies span 11 meV per spin.", "All of one atom's couplings add up to: V +10.3 meV. In such a sum each counts as positive where it favours this order. In the model, parallel spins lie 9.6 meV per spin above this order, with the structure held.", "In the model this order is stable against every small turn, so no spiral, canting or other order lies lower."]}, "run_times": {"this_property": ["r²SCAN+U single point, 2 runs (20 atoms, 45 k-points, spin-polarised): 20 to 36 s each on 4 vCPUs (AMD EPYC).", "r²SCAN+U single point, 13 runs (40 atoms, spin-polarised): from 13 s to 26 s (both of those: 24 k-points) on 16 vCPUs, summing to 4.1 min.", "UppASD, classical Heisenberg Monte Carlo temperature scan with the model's ground state and spin waves (2 spins and 12 couplings per cell, supercells of some thousands of spins): 31 s on 16 vCPUs (AMD EPYC).", "Together these used 77 vCPU-minutes."]}}